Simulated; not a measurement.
{"formula": "MnIBr", "space_group": "P2_1/c", "property": "relaxed structure and formation energy", "method": {"name": "r²SCAN+U+rVV10 (U = 1.7 eV on Mn)", "program": "our DFT code", "known_error": "On oxides and halides with a U in our tests, it missed measured formation enthalpies by 0.03 eV per atom and volumes by 2% on average. Its competing phases and elements may have used any of our builds. Put on one zero, their energies agreed within 0.13 meV per atom in nine of ten, but about one magnetic run in fifty ended in another state."}, "notes": ["A learned potential took the relaxation's first steps, and DFT finished it. No distortion of lower symmetry was looked for, except any that an order of spins or orbitals brings, so the crystal may be unstable against one.", "The values with spin–orbit coupling rest on a further run, with no atom moved and the spins started along c. All the others leave it out. In our tests on six compounds, our DFT code and VASP differed by 0.01 eV per atom on average in the coupling's effect on the formation energy.", "The hull is built from a list of measured and predicted phases of these elements, in the same method. Most of those were relaxed by a learned potential and then loosely by DFT, which in a few left the potential's cell as it was.", "The energies of the metals with a U, and of O₂, F₂ and Cl₂, each have a shift that is fitted to measured formation enthalpies.", "The formation energy is relative to Mn's fitted energy, solid I₂ and solid Br₂.", "Our list of phases has no other structure of this formula, so none was compared.", "Its gap is called direct or indirect in the zone of the magnetic cell, which is twice as large as the crystal's primitive cell and folds its bands.", "In our tests on five chlorides and bromides, the gap in r²SCAN with a U was up to 1.5 eV too narrow.", "r²SCAN+U+rVV10 can choose the wrong magnetic order, or give one to a crystal that really has none."], "values": {"formation_energy_eV_per_atom": -1.045, "energy_above_hull_meV_per_atom": 8, "band_gap_eV": 3.07, "gap_is_direct": true, "least_direct_gap_eV": 3.07, "density_g_per_cm3": 4.7, "volume_Å3_per_atom": 30.85, "magnetic_order": "antiferromagnetic", "kind_of_order_is_decided_in_this_method": true, "net_moment_μB_per_formula_unit": 0.0, "formation_energy_with_spin_orbit_eV_per_atom": -1.034, "band_gap_with_spin_orbit_eV": 3.02, "dimensions_of_bonding": 2, "is_polar": false, "nearest_neighbours_Å": {"Mn–Br": 2.7, "Mn–I": 2.88}, "neighbours": {"Mn": "3 Br (1 at 2.70 and 2 at 2.73 Å) and 3 I (1 at 2.88, 1 at 2.89 and 1 at 2.91 Å) [MnBr₃I₃ octahedron, angles 87 to 94°]", "I": "3 Mn (1 at 2.88, 1 at 2.89 and 1 at 2.91 Å)", "Br": "3 Mn (1 at 2.70 and 2 at 2.73 Å)"}, "shortest_distances_of_other_pairs_Å": {"Mn–Mn": 3.93}, "lowest_mixture_of_other_formulas": [{"formula": "MnBr2", "space_group": "P-3m1", "share_of_atoms": 0.5, "formation_energy_eV_per_atom": -1.259, "structure_is_from": "the Materials Project"}, {"formula": "MnI2", "space_group": "P-3m1", "share_of_atoms": 0.5, "formation_energy_eV_per_atom": -0.848, "structure_is_from": "the Materials Project"}], "energy_above_that_mixture_meV_per_atom": 8}, "structure": {"cell": {"a": 6.682, "b": 7.987, "c": 6.942, "beta": 92.1}, "sites": [["Mn", "4e", 0.0013, 0.1248, 0.2436], ["I", "4e", 0.2588, 0.1214, 0.5915], ["Br", "4e", 0.2182, 0.6288, 0.5914]], "relaxed_in": "r²SCAN+U+rVV10 (U = 1.7 eV on Mn)", "before_relaxation": {"source": "a calculated one from the Alexandria database", "space_group": "P2_1/c", "cell": {"a": 7.441, "b": 8.035, "c": 6.971, "beta": 93.27}, "sites": [["Mn", "4e", 0.0032, 0.1253, 0.2437], ["I", "4e", 0.2327, 0.1191, 0.5959], ["Br", "4e", 0.193, 0.6293, 0.5969]]}}, "notes_on_the_results": {"notes": ["Through its 3 I and 3 Br, Mn shares edges with 6 Mn.", "The strongest bonds, judged by their lengths, form layers, and the shortest contact between those is I–I at 4.01 Å.", "Occupations of the d shells' natural orbitals, out of 1 for each spin, with U = 1.7 eV on Mn: Mn, majority 1.00 × 5 and minority 0.11, 0.10, 0.02 × 3."]}, "run_times": {"relaxation_and_ground_state": ["The learned potential PET-OMat, first guess at the structure, which DFT may not use (12 atoms): 10 s on 4 vCPUs (AMD EPYC).", "Our DFT code, r²SCAN+U+rVV10 single point, 6 runs (12 atoms, spin-polarised): from 16 s (24 k-points) to 33 s (36 k-points, light settings) on 4 vCPUs (Intel Xeon), summing to 2.2 min.", "Our DFT code, r²SCAN+U+rVV10 single point, 17 runs (spin-polarised, light settings): from 6 s (12 atoms, 36 k-points) to 22 s (24 atoms, 16 k-points) on 16 vCPUs, summing to 3.0 min.", "Our DFT code, r²SCAN+U+rVV10 relaxation, 6 runs (spin-polarised): from 10 s (12 atoms, 36 k-points, 3 steps) to 78 s (12 atoms, 120 k-points, 3 steps) on 16 vCPUs, summing to 3.1 min.", "Our DFT code, r²SCAN+U+rVV10 single point with band energies, 3 runs (24 atoms, spin-polarised): from 9 s (12 k-points, bands at 9 k-points) to 38 s (60 k-points, bands at 42 k-points) on 16 vCPUs (AMD EPYC), summing to 77 s.", "Our DFT code, r²SCAN+U+rVV10+SOC single point with band energies (24 atoms, 12 k-points, bands at 9 k-points): 37 s on 16 vCPUs (AMD EPYC).", "Together these used 2.3 vCPU-hours."]}}